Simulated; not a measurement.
{"formula": "NpRu2Si2", "space_group": "I4/mmm", "property": "Mössbauer parameters", "of": {"nucleus": "237Np"}, "method": {"name": "r²SCAN", "program": "dft", "known_error": "In our tests its isomer shifts missed 6 measured ones by 6 mm/s on average, of a range of 92."}, "notes": ["The parameters are for atoms at rest. They are calculated with harder PAW data than usual. Velocities are for the γ ray of 59.54 keV. The coupling is eQVzz, for the ground level's tabulated quadrupole moment Q of +3886 mb (Stone, IAEA, INDC(NDS)-0833, 2021).", "The isomer shift is against NpAl₂, from the density at the nucleus by a straight line that is fitted to the measured shifts of 6 sites. So few sites, of which only one is in a metal, make the known error itself unsure. The one of Np(VI) was missed by 16 mm/s when it was left out of the fit. We haven't compared this nucleus's calculated couplings with measured ones.", "Spin–orbit coupling is left out, which can move the gradients at and beside Np. In our tests it moved some heavy elements' by next to nothing, and Bi's in Bi₂Se₃ by over half.", "The gradients are those of the magnetic state, whose order, uneven filling of the orbitals or slight distortion can give a site a gradient or an asymmetry that the structure's symmetry forbids.", "The remaining notes are on the crystal's structure and ground state.", "A partly filled 5f shell has several states in r²SCAN, and a calculation can end in one that is up to 0.1 eV per atom above the lowest, with another gap and another ranking of the magnetic orders. In our tests, r²SCAN's volumes for metals with moments on uranium, plutonium or americium ran from 6% too small to 15% too large.", "The ground state's moments on neptunium are the spins alone, without the orbital moments that spin–orbit coupling brings. The real moments on neptunium, and their order, may be quite different, and in many such metals they vanish.", "DFT can miss strong correlation in the 5f bands of neptunium, so the real states at the Fermi level may be quite different.", "r²SCAN can give a metal moments that are too large, or that the real one lacks, and can choose the wrong order."], "structure": {"cell": {"a": 4.18, "c": 9.624}, "sites": [["Np", "2a", 0, 0, 0], ["Ru", "4d", 0, 0.5, 0.25], ["Si", "4e", 0, 0, 0.3673]], "relaxed_in": "r²SCAN", "starting_structure": "a measured one from the Crystallography Open Database"}, "values": {"sites": {"Np": {"isomer_shift_mm_per_s": 8, "quadrupole_coupling_mm_per_s": null}}}, "ground_state": {"method": "r²SCAN", "program": "dft", "energy_above_hull_meV_per_atom": 0, "magnetic_order": "antiferromagnetic"}, "notes_on_the_results": {"notes": ["At Np the calculation gives a quadrupole coupling eQVzz of −76.42 mm/s, from Vzz = −39.1 along c (towards a neighbouring Si) and η = 0.15, with Vzz in 10²¹ V/m².", "No quadrupole coupling is given as a value, since the f shell may be partly filled, and this calculation can't be relied on for which of its orbitals are filled.", "No hyperfine field is given, since at Np it usually comes mostly from the 5f electrons' orbital moment, which needs spin–orbit coupling."]}, "run_times": {"this_property": ["r²SCAN single point with electric field gradients, 2 runs (10 atoms, spin-polarised, 800 eV cutoff): 2.4 min (11×11×11 k-mesh) and 5.0 min (2,400 k-points) on 16 vCPUs (AMD EPYC)."]}}